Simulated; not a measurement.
{"formula": "CuAsS2", "space_group": "R-3", "property": "band gap", "method": {"name": "HSE06, without phonons or spin–orbit coupling, but for the values that name the coupling", "program": "dft", "known_error": "In our tests on 80 compounds of Cu or Ag, HSE06 missed the measured gap by 0.35 eV on average, and was usually too narrow."}, "notes": ["HSE06's band edges were sought on its k-mesh, at points where the ground state's bands lie at or near their edges, and where its own levels pointed to a narrower gap. So a place that symmetry doesn't fix is usually taken from those bands, and is only rough.", "Coordinates of k are in the reciprocal axes of the conventional cell."], "caution": "The crystal's structure or ground state is in some doubt; see the notes after the results.", "values": {"band_gap_eV": 1.78, "gap_type": "indirect", "valence_top_at": "Γ", "conduction_bottom_at": "near k = (0.53, −0.47, 0.4)", "least_direct_gap_eV": 2.02, "least_direct_gap_at": "near k = (0.07, 0.33, 0.13)", "band_gap_with_spin_orbit_eV": 1.77}, "structure": {"cell": {"a": 13.941, "c": 9.139}, "sites": [["Cu", "18f", 0.0109, 0.2882, 0.2099], ["As", "18f", 0.0344, 0.1572, 0.8009], ["S", "18f", 0.0214, 0.429, 0.3441], ["S", "18f", 0.0348, 0.1605, 0.3259]], "relaxed_in": "r²SCAN", "starting_structure": "a calculated one from the Alexandria database"}, "ground_state": {"method": "r²SCAN", "program": "dft", "energy_above_hull_meV_per_atom": 106, "band_gap_eV": 1.09, "magnetic_order": "none"}, "notes_on_the_results": {"notes": ["The gap with spin–orbit coupling is HSE06's, less the 0.01 eV that the coupling takes from the gap in r²SCAN on this structure.", "The remaining notes are on the crystal's structure and ground state.", "Another structure of this formula, one built by analogy with a form of CuSbS₂, in space group Pnma, lies 50 meV per atom below the crystal."]}, "run_times": {"this_property": ["HSE06 single point with band energies (24 atoms, 28 k-points, bands at 4 k-points): 1.8 min on 16 vCPUs (Intel Xeon).", "r²SCAN+SOC single point with band energies (24 atoms, 3×3×3 k-mesh, with a search for the band edges over many further k-points): 42 s on 16 vCPUs (Intel Xeon).", "Together these used 39 vCPU-minutes.", "Of these, the runs added for a study of the band edges with spin–orbit coupling (methods run: r²SCAN+SOC) used 11 vCPU-minutes.", "A calculation may also rest on runs that weren't added for it."]}}